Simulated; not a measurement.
{"formula": "Sc11Fe4", "space_group": "Fm-3m", "property": "magnetic ground state among collinear orders", "method": {"name": "r²SCAN", "program": "dft", "known_error": "On metals of V to Ni other than oxides and halides in our tests, it told rightly whether a magnet has a net moment or is an antiferromagnet in 82 of 96, made strong magnets' net moments 14% too large on average, and gave moments to 13 of 22 that have no magnetic order. Its competing phases and elements may have used any of our builds. Put on one zero, their energies agreed within 0.13 meV per atom in nine of ten, but about one magnetic run in fifty ended in another state."}, "notes": ["The moments are spins alone, and a site's is that within a sphere whose radius is about 0.4 of its atom's shortest bond.", "A label such as Sc1 counts that element's sites, in the structure's order.", "Moments that are too large can reverse the polarisation's sign, as they do in iron.", "r²SCAN puts the magnetic metals Cr, Fe and Co too low in energy beside many of their compounds, so one that has been made can seem unstable, most of all where that element is among its competing phases.", "In our tests r²SCAN made most magnetic metals' net moments too large, a few by over half. A weak moment can be several times too large, and even a large one may not be real."], "caution": "Some of these results are doubtful; see the notes after them.", "structure": {"cell": {"a": 13.388}, "sites": [["Sc", "24e", 0.1944, 0, 0], ["Sc", "32f", 0.1582, 0.1582, 0.1582], ["Sc", "32f", 0.3841, 0.3841, 0.3841], ["Fe", "4a", 0, 0, 0], ["Fe", "4b", 0.5, 0.5, 0.5], ["Fe", "24d", 0, 0.25, 0.25]], "relaxed_in": "r²SCAN", "starting_structure": "a guess, made by putting other elements into another crystal's structure, and relaxing or resizing it with learned potentials"}, "values": {"magnetic_order": "ferrimagnetic", "kind_of_order_is_decided_in_this_method": true, "net_moment_μB_per_formula_unit": 2.08, "magnetisation_T": 0.081, "site_moments_μB": {"Sc1": -0.22, "Sc2": -0.44, "Sc3": -0.11, "Fe1": 1.65, "Fe2": -1.05, "Fe3": 2.46}, "spin_polarisation_at_fermi_level_percent": -5, "list_of_orders": [{"order": "the ground state's order (spins opposed in none of the Fe1–Fe3 pairs at 4.73 Å, all of the Fe2–Fe3 pairs at 4.73 Å and none of the Fe3–Fe3 pairs at 4.73 Å)", "energy_meV_per_magnetic_atom": 0}, {"order": "spins opposed in 1/6 of the Fe1–Fe3 pairs at 4.73 Å, 5/6 of the Fe2–Fe3 pairs at 4.73 Å and 1/3 of the Fe3–Fe3 pairs at 4.73 Å", "energy_meV_per_magnetic_atom": 19.8}, {"order": "spins opposed in 1/6 of the Fe1–Fe3 pairs at 4.73 Å, 1/6 of the Fe2–Fe3 pairs at 4.73 Å and 1/3 of the Fe3–Fe3 pairs at 4.73 Å", "energy_meV_per_magnetic_atom": 21}]}, "ground_state": {"method": "r²SCAN", "program": "dft", "energy_above_hull_meV_per_atom": 92}, "notes_on_the_results": {"notes": ["By their coarse meshes of k-points, the list's energies can be several meV off.", "The polarisation is averaged over about 0.1 eV, and is negative since it favours the minority spin.", "Spins are opposed in all of the Fe2–Fe3 pairs at 4.73 Å and in none of the Fe3–Fe3 pairs at 4.73 Å.", "This is the lowest state found from 29 collinear starts. The list's distances and energies, per Fe, are from rougher runs with fewer k-points, on the structure relaxed from parallel spins. Some spins of a parallel start turned over by themselves, so there is no relaxed parallel state to compare with. The list leaves out further states, from +36 up."]}}